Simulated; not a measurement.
{"formula": "NbMo2Si6", "space_group": "C222", "property": "relaxed structure and formation energy", "method": {"name": "r²SCAN", "program": "dft", "known_error": "On alloys and other crystals with few anions or none in our tests, it missed measured formation enthalpies by 0.05 eV per atom and volumes by 1.5% on average. Its competing phases and elements may have used any of our builds. Put on one zero, their energies agreed within 0.13 meV per atom in nine of ten, but about one magnetic run in fifty ended in another state."}, "notes": ["A learned potential took the relaxation's first steps, and DFT finished it. No distortion of lower symmetry was looked for, except any that an order of spins or orbitals brings, so the crystal may be unstable against one.", "The hull is built from a list of measured and predicted phases of these elements, in the same method. Most of those were relaxed by a learned potential and then loosely by DFT, which in a few left the potential's cell as it was.", "In our tests the cohesive energies of 22 transition metals missed by 0.4 eV per atom on average, and a compound carries its elements' errors in proportion.", "The states at the Fermi level are averaged over about 0.1 eV.", "A label such as Si1 counts that element's sites, in the structure's order.", "The formation energy is relative to bcc Nb, bcc Mo and diamond Si.", "Our list of phases has no other structure of this formula, so none was compared."], "structure": {"cell": {"a": 4.683, "b": 8.054, "c": 6.535}, "sites": [["Nb", "2a", 0, 0, 0], ["Mo", "4k", 0.25, 0.25, 0.6649], ["Si", "4g", 0, 0.3378, 0], ["Si", "8l", 0.2419, 0.418, 0.3349]], "relaxed_in": "r²SCAN", "before_relaxation": {"source": "a calculated one from the Alexandria database", "space_group": "C222", "cell": {"a": 4.712, "b": 8.103, "c": 6.568}, "sites": [["Nb", "2a", 0, 0, 0], ["Mo", "4k", 0.25, 0.25, 0.665], ["Si", "4g", 0, 0.3377, 0], ["Si", "8l", 0.242, 0.418, 0.3349]]}}, "values": {"formation_energy_eV_per_atom": -0.46, "energy_above_hull_meV_per_atom": 32, "cohesive_energy_eV_per_atom": 5.54, "band_gap_eV": 0.0, "states_at_fermi_level_per_eV_per_atom": 0.25, "unenhanced_sommerfeld_coefficient_mJ_per_K2_per_mol_of_atoms": 0.59, "density_g_per_cm3": 6.11, "volume_Å3_per_atom": 13.7, "magnetic_order": "none", "dimensions_of_bonding": 3, "is_polar": false, "nearest_neighbours_Å": {"Si–Si": 2.53, "Mo–Si": 2.55, "Nb–Si": 2.59}, "neighbours": {"Nb": "10 Si (4 at 2.59, 4 at 2.68 and 2 at 2.72 Å) and 4 Mo at 3.20 Å", "Mo": "10 Si at 2.55 to 2.74 Å, 2 Mo at 3.18 Å and 2 Nb at 3.20 Å", "Si1": "5 Si (2 at 2.55, 1 at 2.61 and 2 at 2.74 Å), 2 Mo at 2.58 Å and 3 Nb (2 at 2.68 and 1 at 2.72 Å)", "Si2": "5 Si at 2.53 to 2.75 Å, 4 Mo (1 at 2.55, 2 at 2.67 and 1 at 2.74 Å) and 1 Nb at 2.59 Å"}, "lowest_mixture_of_other_formulas": [{"formula": "MoSi2", "space_group": "I4/mmm", "share_of_atoms": 0.667, "formation_energy_eV_per_atom": -0.471, "structure_is_from": "the Materials Project"}, {"formula": "NbSi2", "space_group": "P6_422", "share_of_atoms": 0.333, "formation_energy_eV_per_atom": -0.535, "structure_is_from": "the Materials Project"}], "energy_above_that_mixture_meV_per_atom": 32}, "notes_on_the_results": {"notes": ["The relaxed crystal is itself among the listed phases, one from Alexandria.", "No lower state came from starting with parallel or opposed spins."]}, "run_times": {"relaxation_and_ground_state": ["The learned potential PET-MAD, first guess at the structure, which DFT may not use (9 atoms): 9 s on 4 vCPUs (AMD EPYC).", "r²SCAN single point, 6 runs (9 atoms): from 9 s (288 k-points, light settings) to 18 s (288 k-points, spin-polarised, light settings) on 4 vCPUs (AMD EPYC), summing to 87 s.", "r²SCAN single point, 5 runs (spin-polarised, light settings): from 11 s (9 atoms, 288 k-points) to 13 s (18 atoms, 144 k-points) on 16 vCPUs (AMD EPYC), summing to 59 s.", "r²SCAN relaxation (9 atoms, 320 k-points, 6 steps): 9 s on 16 vCPUs (AMD EPYC).", "r²SCAN single point with band energies (9 atoms, 360 k-points, bands at 301 k-points): 16 s on 16 vCPUs (AMD EPYC).", "Together these used 29 vCPU-minutes."]}}